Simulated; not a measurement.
{"formula": "PbTe", "space_group": "Fm-3m", "property": "point defect", "of": {"defect": "N on Te's site"}, "method": {"name": "r²SCAN+rVV10 supercell at one k-point, searched from several starting structures in PBEsol, corrected for its size, and set against HSE06's band edges", "program": "VASP 6.6.1, with our DFT code for the band edges and the permittivity, and pydefect 0.10.1 for the correction", "known_error": "Twenty-four acceptors' levels were 0.26 eV from measured ones on average, and mostly too deep; formation energies were 0.5 eV off for Schottky and Frenkel pairs, nearly all in halides, and a like calculation of neutral oxygen vacancies was 0.8 eV off."}, "notes": ["Charges from +3 to −1 were calculated, in a supercell of 54 atoms whose images lie 13.8 Å apart. There, at one mean-value k-point, away from Γ, VASP relaxed 14 defect structures with PBEsol, and then, with r²SCAN+rVV10, the best at each charge that the defect held. A relaxation stops, often at its first step in the second functional, once it is predicted to gain under 4 meV more in the first or 8 meV in the second, and that gain is counted. One that runs out of steps may have up to 50 meV left. The size correction (after Kumagai and Oba) uses a static permittivity of over 200.", "N₂ is taken as no richer than at 1000 K and 1 bar, and all else is at 0 K.", "Only the nearest neighbours are listed, so longer bonds may be left out.", "The remaining notes are on the crystal's structure and ground state.", "The ground state's two gaps alone don't show whether spin–orbit coupling has inverted the bands.", "Without spin–orbit coupling, the gap in r²SCAN+rVV10 of a compound of Pb, Bi or Po can be far wider than the real one, as it is in PbTe and Bi₂Te₃.", "With spin–orbit coupling a gap in r²SCAN+rVV10 is usually too narrow, unless the bands are inverted, so it needn't be nearer the real one than the gap without."], "caution": "Some of these results are doubtful; see the notes after them.", "structure": {"cell": {"a": 6.49}, "sites": [["Pb", "4a", 0, 0, 0], ["Te", "4b", 0.5, 0.5, 0.5]], "relaxed_in": "r²SCAN+rVV10", "starting_structure": "a calculated one from the Materials Project"}, "values": {"host_band_gap_eV": 1.15, "stable_charges": [0, -1], "transition_levels": [{"charges": "0/-1", "above_valence_band_eV": 0.0, "below_conduction_band_eV": 1.15, "kind": "shallow acceptor"}], "formation_energy_with_fermi_level_at_valence_band_top_eV": {"+1": 4.15, "0": 3.5, "-1": 3.5}, "formation_energy_with_fermi_level_in_mid_gap_eV": 2.93, "growth_for_these_energies": {"favours_the_defect": "most", "chemical_potentials_from_elements_at_0_K_eV": {"N": -1.03, "Te": -0.98}, "in_equilibrium_with": ["N₂ gas at 1000 K and 1 bar", "elemental Pb"]}}, "ground_state": {"method": "r²SCAN+rVV10", "program": "our DFT code", "energy_above_hull_meV_per_atom": 0, "magnetic_order": "none"}, "repeats": [{"of": "the study of a defect", "report": ["With r²SCAN+rVV10, our DFT code recomputed the charge states that are stable or nearly so, on VASP's structures, with its own PAW files and elemental energies. The conditions of growth, the permittivity and HSE06's shift of the band edges weren't recomputed. Our DFT code's orbitals weren't examined, so VASP's runs decide which states count, and which of them move with a band edge. VASP's values are in brackets. Counting from the valence-band top, it has (0/−1) shallow, under 0.01 eV from the valence-band top by a hydrogen-like model (shallow, under 0.01 eV from the valence-band top by a hydrogen-like model). The defect's formation energy in mid-gap is 3.02 eV (2.93 eV). A shallow level comes from our DFT code's own mass, but the search for a deeper state wasn't repeated.", "VASP finds no donor level, and the states that our DFT code repeated give none. A shallow level is a hydrogen-like estimate from our DFT code's own mass, and the search for a deeper state wasn't repeated."], "run_times": {"this_calculation": ["Our DFT code, r²SCAN+rVV10 single point, 2 runs (54 atoms, 1 k-point): 15 s and 52 s (charged cell) on 4 vCPUs (AMD EPYC).", "pydefect, finite-size charge corrections: 2 s on 4 vCPUs (AMD EPYC).", "Our DFT code, r²SCAN+rVV10 single point with band energies, 2 runs (2 atoms, 7×7×7 k-mesh): 4 s (bands at 26 k-points) and 5 s (bands at 4 k-points) on 4 vCPUs (AMD EPYC).", "Together these used 5.2 vCPU-minutes."]}}], "notes_on_the_results": {"notes": ["Aligned by the mean electrostatic potential, HSE06's valence-band top lies 0.13 eV below r²SCAN+rVV10's, and its conduction-band bottom level with r²SCAN+rVV10's, whose gap is 1.02 eV with the supercell's settings. These values leave out spin–orbit coupling, which narrows the ground state's gap by 0.93 eV. Unless it is said below, a deep level stays put while those edges move, so its depth changes by that edge's shift.", "The level (0/−1) is shallow: no deeper state of its hole was found by a search that began in PBEsol, and a hydrogen-like model with a calculated band mass of 0.15 free-electron masses binds it by under 0.01 eV.", "At a charge of −1, it has 3 Pb at 2.31 Å, where Te had 6 Pb at 3.25 Å (of which 3 Pb are now 3.52 to 3.69 Å away), and lies 0.5 Å off the site, and 3 Pb atoms have moved 0.6 to 0.8 Å towards the defect's site.", "At a charge of +1 it or the atoms near it can rearrange, but the best such structure that was found misses being stable by 0.65 eV where it comes nearest: it has 1 Te at 2.07 Å and 2 Pb at 2.24 to 2.29 Å, where Te had 6 Pb at 3.25 Å (of which 4 Pb are now 4.28 to 5.90 Å away), and lies 2.8 Å off the site.", "With the Fermi level at the valence-band top, the formation energy is 3.89 eV at a charge of +3 and 3.84 eV at +2. By these runs those charges are never stable, and in a larger cell the defect may not keep them.", "The remaining notes are on the crystal's structure and ground state.", "The crystal's relaxation began in space group Pnma with 8 atoms in the primitive cell, and ended within 0.03 Å of the higher symmetry of space group Fm-3m."]}, "run_times": {"this_property": ["Our DFT code, r²SCAN single point, 2 runs (2 atoms): 5 s (5×5×5 k-mesh) and 5 s (8×8×8 k-mesh) on 4 vCPUs (AMD EPYC).", "Our DFT code, r²SCAN single point with band energies, 3 runs (2 atoms): from 5 s (7×7×7 k-mesh, bands at 4 k-points) to 6 s (5×5×5 k-mesh, bands at 13 k-points) on 4 vCPUs (AMD EPYC), summing to 17 s.", "Our DFT code, HSE06 single point with band energies (2 atoms, 6×6×6 k-mesh, bands at 1 k-point): 8 s on 16 vCPUs (AMD EPYC).", "Our DFT code, r²SCAN DFPT Γ-point phonons, permittivity and Born charges with their ground state (2 atoms, 7×7×7 k-mesh, 11×11×11 k-mesh for the density and further k-points of its own for the field's response): 56 s on 4 vCPUs (AMD EPYC).", "Our DFT code, r²SCAN DFPT Γ-point phonons with their ground state (2 atoms, 11×11×11 k-mesh): 16 s on 4 vCPUs (AMD EPYC).", "pydefect, finite-size charge corrections, 15 runs: 1 to 2 s each on 4 vCPUs, summing to 26 s.", "Its runs, timed or not, include those on the perfect crystal, and any on an element, but not those behind its hull of competing phases."]}}